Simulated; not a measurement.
{"formula": "LiLa2ScS5", "space_group": "Cmc2_1", "property": "effective masses", "method": {"name": "r²SCAN without spin–orbit coupling or phonons, as the bare bands' conductivity masses, averaged over each edge's carriers at 300 K", "program": "The DFT code and BoltzTraP2 26.3.1", "known_error": "In our tests against HSE06 with spin–orbit coupling, r²SCAN's mean masses were 8% off for the electrons of 12 semiconductors and 13% off for the holes of nine, which were mostly too light."}, "notes": ["A carrier's mass is the harmonic mean over directions.", "The distance to the next band is the least at one k-point, among the states within 0.1 eV of the edge.", "Coordinates of k are in the reciprocal axes of the conventional cell.", "The remaining notes are on the crystal's structure and ground state.", "The gap in r²SCAN is typically 20 to 30% too narrow, by our tests."], "values": {"electron_mass_mₑ": 0.59, "electron_masses_by_direction_mₑ": {"along a": 0.45, "along c": 0.5, "along b": 1.2}, "electron_density_of_states_mass_mₑ": 0.63, "effective_density_of_conduction_states_at_300_K_per_cm3": 1.3e+19, "conduction_bottom_at": "zone-boundary point k = (0, 1, 0)", "distance_to_the_next_conduction_band_eV": 0.71, "hole_mass_mₑ": 1.4, "hole_masses_by_direction_mₑ": {"along b": 1.1, "along a": 1.5, "along c": 1.5}, "hole_density_of_states_mass_mₑ": 1.4, "effective_density_of_valence_states_at_300_K_per_cm3": 3.9e+19, "valence_top_at": "Γ", "distance_to_the_next_valence_band_eV": 0.02}, "structure": {"cell": {"a": 3.986, "b": 16.471, "c": 11.794}, "sites": [["Li", "4a", 0, 0.0458, 0], ["La", "4a", 0, 0.3711, 0.1614], ["La", "4a", 0, 0.393, 0.7793], ["Sc", "4a", 0, 0.3006, 0.4551], ["S", "4a", 0, 0.0028, 0.6855], ["S", "4a", 0, 0.1427, 0.4644], ["S", "4a", 0, 0.1905, 0.1021], ["S", "4a", 0, 0.2157, 0.8067], ["S", "4a", 0, 0.4458, 0.4031]], "relaxed_in": "r²SCAN", "starting_structure": "a calculated one from the Alexandria database"}, "ground_state": {"method": "r²SCAN", "program": "dft", "energy_above_hull_meV_per_atom": 43, "magnetic_order": "none"}, "run_times": {"this_property": ["r²SCAN single point with band energies, 6 runs (18 atoms, 24 k-points): from 6 s (bands at 34 k-points) to 62 s (bands at 320 k-points) on 16 vCPUs, summing to 3.2 min.", "BoltzTraP2, band interpolation and Boltzmann transport (18 atoms, 6 bands, 508 irreducible k-points): 14 s on 4 vCPUs (Intel Xeon).", "Together these used 52 vCPU-minutes."]}}